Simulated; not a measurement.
{"material": "amorphous In₆₆Hf₂₈Zn₆ oxide", "nominal_atomic_percent": {"Hf": 10.73, "In": 25.29, "O": 61.69, "Zn": 2.3}, "how_its_cells_were_made": "The learned potential PET-MAD-S 1.6 cooled 6 melts of about 103 atoms (starting temperature 3900 to 4500 K) at 97 to 260 K/ps, with its pressure corrected to DFT's, to 45% of their starting temperature, and then to 300 K in a few ps. VASP, in r²SCAN+rVV10 without spin, then relaxed each glass's atoms and volume at 0 K. Springs kept the hot anions from pairing. So fast a quench leaves more disorder than a real glass has, and the composition may really crystallise or unmix.", "cell": "Number 2 of 6. One cell's values scatter about the glass's.", "atoms_in_the_cell": {"Hf": 11, "In": 26, "O": 63, "Zn": 2}, "structure": {"method": "A learned potential's quench, last relaxed in r²SCAN+rVV10 by our DFT code.", "cubic_cell_side_angstrom": 10.986, "positions_angstrom": {"Hf": [[6.37, 9.44, 7.61], [1.49, 6.65, 10.1], [10.09, 1.45, 9.13], [7.98, 10.91, 4.17], [2.93, 9.35, 5.62], [10.28, 2.22, 3.35], [7.22, 5.76, 6.59], [7.18, 10.24, 10.68], [7.0, 5.98, 2.3], [0.65, 0.72, 6.23], [2.45, 3.7, 9.14]], "In": [[9.69, 7.65, 0.76], [4.1, 1.02, 0.34], [9.95, 5.47, 3.97], [7.88, 2.35, 0.8], [4.89, 9.26, 2.47], [0.01, 4.05, 0.66], [1.59, 3.64, 5.9], [2.2, 0.59, 2.97], [1.69, 7.24, 2.31], [0.87, 9.59, 8.72], [3.97, 5.64, 0.54], [8.54, 2.17, 6.34], [4.77, 3.7, 6.19], [4.2, 6.49, 7.78], [3.84, 3.57, 3.02], [5.19, 0.62, 5.31], [4.18, 6.42, 4.24], [9.21, 7.75, 8.55], [6.14, 2.04, 8.9], [0.84, 6.82, 6.43], [10.33, 10.84, 0.9], [3.94, 8.93, 10.17], [10.74, 9.13, 3.76], [7.34, 5.19, 10.02], [10.21, 4.35, 8.32], [7.1, 3.41, 3.9]], "O": [[2.38, 8.1, 8.95], [10.89, 8.04, 9.94], [0.13, 0.28, 2.78], [1.02, 9.99, 5.07], [6.02, 10.92, 8.99], [8.92, 5.81, 7.65], [3.03, 2.19, 1.82], [5.25, 2.44, 4.29], [2.92, 7.52, 0.53], [3.24, 8.3, 3.68], [5.93, 7.54, 3.28], [8.88, 6.64, 2.38], [9.74, 0.81, 5.05], [3.45, 5.67, 9.52], [6.12, 10.43, 3.68], [10.74, 8.31, 7.23], [4.82, 9.71, 6.27], [0.32, 0.08, 10.13], [8.19, 1.49, 2.93], [8.66, 9.55, 0.97], [0.3, 8.8, 1.79], [7.88, 5.88, 4.59], [0.35, 6.23, 0.83], [4.9, 1.79, 7.14], [0.42, 7.12, 4.14], [5.18, 8.2, 8.59], [8.75, 9.12, 4.11], [9.31, 4.17, 10.25], [0.07, 5.02, 5.85], [2.04, 4.54, 0.02], [0.55, 2.9, 9.57], [3.27, 10.82, 9.8], [1.07, 2.04, 4.54], [10.48, 0.08, 7.72], [3.18, 4.44, 7.37], [9.11, 3.38, 4.59], [7.28, 7.88, 6.56], [3.9, 2.47, 9.68], [8.68, 0.79, 10.53], [2.16, 10.44, 7.2], [6.55, 3.33, 10.45], [3.39, 10.46, 1.66], [5.55, 4.85, 3.29], [3.22, 4.34, 4.81], [7.23, 0.34, 6.01], [2.86, 7.34, 6.2], [7.75, 4.09, 2.02], [0.01, 4.08, 2.82], [0.94, 5.52, 8.5], [3.15, 5.63, 2.48], [8.34, 6.95, 10.3], [5.22, 5.94, 5.96], [6.16, 5.37, 8.27], [6.94, 3.7, 6.1], [7.97, 9.37, 8.92], [10.44, 2.59, 7.16], [5.98, 5.97, 0.6], [3.31, 0.13, 4.62], [8.19, 2.12, 8.35], [6.21, 0.87, 0.59], [1.97, 2.06, 7.26], [10.13, 2.17, 1.25], [5.64, 9.11, 0.47]], "Zn": [[3.36, 0.86, 8.15], [7.4, 7.86, 4.58]]}}, "density": {"method": "The volume that VASP's r²SCAN+rVV10 gave after the learned potential's quench.", "known_error": "It was 4% from the measured density (root mean square) in 45 oxide glasses and dense films.", "g_per_cm3": 7.62}, "thermal_conductivity": {"method": "Calculated by the harmonic theory of Allen and Feldman, in r²SCAN+rVV10 without spin, by our plane-wave PAW DFT code. That relaxed the cell's atoms again at its volume, to 0.003 eV/Å, and found its force constants by perturbation theory, at 500 eV and Γ. They were interpolated to 4×4×4 wavevectors, with the long-ranged forces of the Born charges. A mode's diffusivity sums its couplings to the others by the heat flux, and we gave that sum's delta function a Gaussian's standard deviation of 1 meV, which is four spacings of the lower half of the modes. The modes have Bose–Einstein statistics, and the structure is frozen at every temperature. Anharmonicity, the long free paths of sound waves, any electrons' heat and a film's interfaces are left out.", "known_error": "It usually reads low, and it failed its check on films. For about 55 bulk oxide glasses at room temperature, it gave a median 0.8 of the measured value, and 0.65 to 1.1 for eight in ten. About a quarter of those were measured as diffusivities, which we multiplied by our own heat capacities. For 19 oxide and nitride films the median was 0.8 too, but that range was 0.5 to 1.6, and it predicted the changes between one laboratory's films no better than assuming none. In–Zn and In–Ga–Zn oxides read 0.45 to 0.75, and no oxide of Hf or Zr could be checked. Other temperatures are nearly unchecked, and the cold values can be much lower still, as Si₃N₄'s was at 100 K.", "at_300_k_w_per_m_k": 0.798, "along_x_y_and_z_at_300_k_w_per_m_k": [0.803, 0.787, 0.805], "by_temperature_w_per_m_k": {"100 K": 0.423, "150 K": 0.568, "200 K": 0.673, "250 K": 0.747, "300 K": 0.798, "400 K": 0.861, "500 K": 0.895, "600 K": 0.916}}, "dielectric_response": {"method": "Perturbation theory in r²SCAN+rVV10 by our DFT code, on a shifted 2×2×2 mesh, with the ions' part from the harmonic modes at Γ. One soft mode can dominate that part in a cell.", "known_error": "These weren't themselves checked against measurements. In 356 oxide cells both constants were a median 2% above those of a method in VASP, whose static constant erred by about 25% against measured oxides. That one was 1.6 to 1.8 times too high for five of nine films with much La or Zr, and only 0.4 to 0.6 of the four highest measured constants, those of Nb₂O₅, SrTa₂O₆, LaLuO₃ and a bismuth borate.", "electronic_dielectric_constant": 4.37, "static_dielectric_constant": 17.2, "mean_born_charges_e": {"Hf": 4.8, "In": 3.32, "O": -2.28, "Zn": 2.22}}, "notes_on_the_results": {"remarks": ["1 of the 6 melts showed Bragg peaks at first, and ended amorphous only when cooled again, faster."]}, "run_times": ["r²SCAN+rVV10 relaxation, perturbation theory with a field and Allen–Feldman sums in our DFT code (102 atoms): 812 s on 16 vCPUs (AMD EPYC)."]}